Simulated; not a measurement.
{"formula": "MnCrTiO6", "space_group": "P4_2nm", "property": "electric field gradients and quadrupole couplings", "method": {"name": "r²SCAN+U (U = 1.7 eV on Mn, 1 eV on Cr and 1.4 eV on Ti)", "program": "dft", "known_error": "In our tests on 74 crystals, none a known magnet or with a U, 83 quadrupole couplings lay typically 10% from the measured ones, but small ones can be far off, and in four salts with nearly degenerate d orbitals Fe's Mössbauer splittings were mostly 1.6 to 3 times too large."}, "notes": ["The gradients are for atoms at rest. Vzz is the tensor's principal value of largest size. A coupling is the size of eQVzz/h, for the isotope's tabulated quadrupole moment Q (Stone, IAEA, INDC(NDS)-0833, 2021). A site's number counts its element's sites in the structure's order.", "The gradients are those of the magnetic state, whose order, uneven filling of the orbitals or slight distortion can give a site a gradient or an asymmetry that the structure's symmetry forbids. Where it makes a site's atoms differ, the largest is given. An NQR line leaves out the hyperfine field of that order, which would split it.", "The remaining notes are on the crystal's structure and ground state.", "In our tests on oxides, the gap in r²SCAN with a U missed measured ones by 0.5 eV on average, and was about as often too wide as too narrow.", "r²SCAN+U can choose the wrong magnetic order, or give one to a crystal that really has none."], "caution": "The crystal's structure or ground state is in some doubt; see the notes after the results.", "values": {"sites": {"Mn": {"Vzz_1e21_V_per_m2": 1.14, "asymmetry": 0.06, "Vzz_axis": "at right angles to c", "isotope": "55Mn", "quadrupole_coupling_size_MHz": 9.06, "highest_NQR_line_MHz": 2.72}, "Cr": {"Vzz_1e21_V_per_m2": -8.71, "asymmetry": 0.22, "isotope": "53Cr", "quadrupole_coupling_size_MHz": 31.6, "highest_NQR_line_MHz": 15.9}, "Ti": {"Vzz_1e21_V_per_m2": 1.8, "asymmetry": 0.48, "isotope": "49Ti", "quadrupole_coupling_size_MHz": 10.8, "highest_NQR_line_MHz": 2.25}, "O1": {"Vzz_1e21_V_per_m2": -6.39, "asymmetry": 0.6, "isotope": "17O", "quadrupole_coupling_size_MHz": 3.96, "highest_NQR_line_MHz": 1.12}, "O2": {"Vzz_1e21_V_per_m2": 6.14, "asymmetry": 0.52, "isotope": "17O", "quadrupole_coupling_size_MHz": 3.8, "highest_NQR_line_MHz": 1.09}, "O3": {"Vzz_1e21_V_per_m2": 7.13, "asymmetry": 0.74, "isotope": "17O", "quadrupole_coupling_size_MHz": 4.41, "highest_NQR_line_MHz": 1.22}}}, "structure": {"cell": {"a": 4.472, "c": 8.767}, "sites": [["Mn", "2a", 0, 0, 0], ["Cr", "2a", 0, 0, 0.3334], ["Ti", "2a", 0, 0, 0.6631], ["O", "4c", 0.1913, 0.1913, 0.1658], ["O", "4c", 0.1997, 0.1997, 0.8358], ["O", "4c", 0.2002, 0.2002, 0.4991]], "relaxed_in": "r²SCAN+U (U = 1.7 eV on Mn, 1 eV on Cr and 1.4 eV on Ti)", "starting_structure": "a calculated one from the Alexandria database"}, "ground_state": {"method": "r²SCAN+U", "program": "dft", "energy_above_hull_meV_per_atom": 37, "magnetic_order": "ferromagnetic", "kind_of_order_is_decided_in_this_method": false}, "notes_on_the_results": {"notes": ["Among the atoms of Mn, Vzz lies along 2 different directions.", "By Löwdin's projections, Mn's d orbitals hold 4.93 electrons, and dxy + dx²−y² − (dxz + dyz)/2 − dz² is −0.02, with z along the axis of Vzz. These counts move charge from anions to cations, so they compare only between sites with like neighbours, and to about 0.03 electron. A positive imbalance makes Vzz more positive, but uneven p orbitals, which aren't counted, often outweigh it.", "The remaining notes are on the crystal's structure and ground state.", "The magnetic order is undecided, since the lowest states are too close to rank with confidence.", "The gap depends on the order: in r²SCAN+U and on the same k-points, another state, with opposed spins and no net moment, has a gap that is 0.46 eV wider.", "The electrons with a U may settle in several states, and this is the lowest that a search found in this cell."]}, "run_times": {"this_property": ["r²SCAN+U single point with electric field gradients (18 atoms, 288 k-points, spin-polarised): 30 s on 16 vCPUs (AMD EPYC).", "r²SCAN+U single point (18 atoms, 288 k-points, spin-polarised): 33 s on 16 vCPUs (AMD EPYC).", "Together these used 17 vCPU-minutes."]}}